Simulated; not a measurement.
{"formula": "MgMnGe2O6", "space_group": "P2_1/c", "property": "altermagnetism and spin splitting", "method": {"name": "r²SCAN+U (U = 1.7 eV on Mn)", "program": "dft", "known_error": "Its classing of a given order agreed with a second analysis for all 137 antiferromagnets in our tests, so it is as sure as the calculated order and structure."}, "notes": ["The remaining notes are on the crystal's structure and ground state.", "In our tests on oxides of divalent Mn or Ni, the gap in r²SCAN with a U was mostly too narrow, by up to 1.8 eV.", "r²SCAN+U can choose the wrong magnetic order, or give one to a crystal that really has none."], "caution": "The crystal's structure or ground state is in some doubt; see the notes after the results.", "structure": {"cell": {"a": 9.848, "b": 9.178, "c": 5.415, "beta": 104.5}, "sites": [["Mg", "4e", 0.2419, 0.0114, 0.4484], ["Mn", "4e", 0.246, 0.6535, 0.4568], ["Ge", "4e", 0.0588, 0.1629, 0.8296], ["Ge", "4e", 0.4564, 0.1578, 0.2645], ["O", "4e", 0.1107, 0.1783, 0.1749], ["O", "4e", 0.124, 0.6571, 0.7473], ["O", "4e", 0.1417, 0.0205, 0.7255], ["O", "4e", 0.3618, 0.6562, 0.1683], ["O", "4e", 0.371, 0.5063, 0.7086], ["O", "4e", 0.3865, 0.2093, 0.5281]], "relaxed_in": "r²SCAN+U (U = 1.7 eV on Mn)", "starting_structure": "a calculated one from the Materials Project"}, "values": {"is_altermagnet": false, "largest_spin_moment_within_a_sphere_μB": 4.18, "best_other_order_less_best_altermagnet_meV_per_magnetic_atom": -0.8}, "ground_state": {"method": "r²SCAN+U", "program": "dft", "energy_above_hull_meV_per_atom": 21, "magnetic_order": "antiferromagnetic"}, "notes_on_the_results": {"notes": ["In the calculated order, spins are opposed in all of the Mn–Mn pairs at 3.24 Å. The real crystal's pattern can be another.", "It isn't an altermagnet, since an inversion takes one spin's atoms to the other's, which makes the two spins' bands the same at every k-point. Of the orders that were searched, the best altermagnet lies 0.8 meV per Mn higher. That compares the best order of each sort on the structure and k-points of the search's rougher runs, and so leaves out what each gains by relaxing. The two oppose about the same shares of the near pairs of spins, so a list of orders by those shares may show them as one.", "The remaining notes are on the crystal's structure and ground state.", "The crystal lies 21 meV per atom above another structure of this formula, one built by analogy with a form of CaMgGe₂O₆, in space group C2/c."]}}